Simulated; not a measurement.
{"material": "amorphous Si₀.₉Hf₀.₁O₂ on monolayer WS₂", "family": "amorphous insulators on monolayer channels", "design": {"channel": "WS2", "host": "Si", "guest": "Hf", "share": 0.1, "nitrogen": 0}, "what": "one periodic stack of amorphous Si₀.₉Hf₀.₁O₂ and monolayer WS₂, with two interfaces", "formula": "Hf4W12H8O86S24Si37", "method": "A stack is periodic, with one perfect trigonal prismatic sheet of 12 formula units between the two faces of a film of the insulator. The film was melted and quenched alone by the learned potential PET-MAD, with every mass set to 25 u, and four hydrogens on each face, which extra anions balance (two H₂O in an oxide). Restraints kept it within 21 Å, the anions apart, and each hydrogen on an anion near its face. That potential, with D3's dispersion, laid the sheet on the film and set the stack's height. Then r²SCAN+rVV10 relaxed its atoms for up to about eight steps at Γ, and r²SCAN at one other k-point lined up the sheet and the film's middle by the potentials at their atoms. The insulator's edges are medians over 6 cells of the glass alone, which PET-MAD quenched and r²SCAN relaxed. They are from PBE0 with 1/ε∞ of exact exchange, in one snapshot of PET-MAD's zero-point and 300 K vibrations. The sheet is cut from the 2H crystal, as r²SCAN+rVV10 relaxes that. Its edges are the free sheet's in HSE06, each moved as spin–orbit coupling moves r²SCAN's. The code is our DFT code, but for the crystal, the spin–orbit shifts and the glass's ε∞, which are VASP's.", "check_against_measurements": {"summary": "This method failed its check, against 20 barriers for holes by photoemission on MoS₂ and WS₂ of one or more layers. A change of insulator was 1.31 eV off (root mean square), where 0.5 was allowed and predicting no change gives 1.28. The values were 1.0 eV off, and the worst, one each of TiO₂ and ZnO, 2.5 eV. Three changes of channel on silica were 0.95 eV off, against 0.57. Six conduction edges by internal photoemission were from 0.4 eV too low to 1.4 eV too high. These figures are from before hydrogen was tethered to the anions in the melt. The channel's gap, which the barrier for electrons subtracts, is unchecked, as are the density, the permittivity and the bonds.", "properties": {}}, "caveats": ["The barriers rest on the dipoles of the film's faces, which the potential and the assumed amount of hydrogen set, and the standard errors leave that out. The potential feels no long-range field, and nothing keeps a film unpolarised. So a stack's barriers are for the film's middle, between faces whose own can differ by 2 eV. An insulator that is grown on a sheet may meet it quite differently, and its screening of the sheet's gap isn't included.", "A stack has a gap if r²SCAN gives it over 0.3 eV at its one k-point. The others are averaged in, and the mean is unsound if they are the majority.", "By our own rule, a cell is partly crystallised if its cations' strongest Bragg peak is over half a perfect crystal's. Glassy ones have 0.15 to 0.4 of it, and some lie between.", "The hybrid's gaps of these glasses can miss those of real films by about 2 eV either way. Silica's is 9.9 eV against a measured 8.9 (Afanas'ev and Stesmans, 2000).", "The quick quench leaves defects in some films, such as molecules of water, or silicon with under four anions."], "against_photoemission": "This very pair wasn't compared. In the check's SiO₂ on monolayer WS₂, the barrier for holes is 0.97 eV above one group's measured value. In the check's SiO₂ on multilayer WS₂, the insulator's conduction edge over the channel's valence edge is 0.59 eV above one group's measured value, and the barrier for holes is 0.85 eV above one group's measured value. This design may miss by another amount.", "this_stack": {"electron_barrier_ev": 3.497, "hole_barrier_ev": 3.544, "r2scan_gap_at_one_k_point_ev": 2.497}, "mean_of_all_stacks": {"electron_barrier_ev": 2.865, "hole_barrier_ev": 4.177, "percent_with_a_gap": 87.5}, "partly_crystallised": false, "strongest_bragg_peak_of_the_cations": 0.194, "closest_pair_across_without_hydrogen": {"atoms": "S–O", "angstrom": 3.0}, "hydrogens_on_no_anion": 0, "oxygens_with_two_or_more_hydrogens": 0, "silicons_with_under_four_anions": 0, "quench_ps": 13.8, "structure_from_learned_potential": {"lattice_angstrom": [[10.97, 0.0, 0.0], [-5.485, 9.5, 0.0], [0.0, 0.0, 27.055]], "sites_fractional": [["W", 0.1481, 0.6636, 0.0603], ["S", 0.814, 0.3294, 0.0022], ["S", 0.813, 0.3305, 0.1178], ["W", 0.3141, 0.9966, 0.0598], ["S", 0.9813, 0.6636, 0.0023], ["S", 0.9804, 0.6638, 0.1169], ["W", 0.147, 0.1633, 0.06], ["S", 0.8132, 0.8295, 0.0022], ["S", 0.8134, 0.8293, 0.1176], ["W", 0.3125, 0.4951, 0.0611], ["S", 0.9803, 0.1632, 0.0024], ["S", 0.9803, 0.1628, 0.1181], ["W", 0.4797, 0.8302, 0.0609], ["S", 0.1473, 0.4964, 0.003], ["S", 0.1464, 0.4968, 0.1186], ["W", 0.4795, 0.3286, 0.0595], ["S", 0.1472, 0.9967, 0.0021], ["S", 0.147, 0.9965, 0.1176], ["W", 0.6471, 0.6636, 0.0599], ["S", 0.3136, 0.3304, 0.0023], ["S", 0.3143, 0.3286, 0.1179], ["W", 0.8138, 0.9964, 0.0601], ["S", 0.4775, 0.6625, 0.0043], ["S", 0.4811, 0.6628, 0.1185], ["W", 0.6469, 0.163, 0.06], ["S", 0.3139, 0.8294, 0.0025], ["S", 0.3133, 0.8309, 0.1182], ["W", 0.8139, 0.4958, 0.0595], ["S", 0.4806, 0.1628, 0.0018], ["S", 0.4805, 0.1636, 0.1176], ["W", 0.9802, 0.8306, 0.0597], ["S", 0.647, 0.4967, 0.002], ["S", 0.6469, 0.4959, 0.1161], ["W", 0.98, 0.3294, 0.0605], ["S", 0.6463, 0.9953, 0.0026], ["S", 0.6475, 0.9974, 0.118], ["O", 0.9161, 0.2367, 0.7534], ["O", 0.5301, 0.9283, 0.7932], ["Si", 0.7933, 0.8453, 0.4759], ["O", 0.083, 0.1531, 0.2608], ["O", 0.9975, 0.6724, 0.8391], ["Si", 0.089, 0.069, 0.4567], ["O", 0.6555, 0.394, 0.8167], ["Si", 0.4652, 0.7512, 0.579], ["O", 0.0075, 0.3774, 0.4918], ["O", 0.3603, 0.1074, 0.5719], ["Si", 0.0938, 0.0992, 0.8193], ["O", 0.8198, 0.2697, 0.3172], ["O", 0.2544, 0.8799, 0.5202], ["O", 0.9682, 0.5576, 0.7517], ["O", 0.1569, 0.0582, 0.5073], ["O", 0.5568, 0.1409, 0.2588], ["O", 0.6617, 0.8426, 0.4505], ["Si", 0.9368, 0.7761, 0.8224], ["O", 0.2889, 0.4462, 0.7447], ["O", 0.084, 0.8002, 0.3421], ["O", 0.7649, 0.2686, 0.4304], ["O", 0.1612, 0.6184, 0.4474], ["O", 0.354, 0.9242, 0.3044], ["O", 0.9805, 0.9603, 0.329], ["O", 0.5047, 0.1674, 0.3554], ["Hf", 0.921, 0.2432, 0.4342], ["Si", 0.4777, 0.4388, 0.2596], ["O", 0.7774, 0.8214, 0.5341], ["Si", 0.9773, 0.3957, 0.327], ["O", 0.006, 0.1773, 0.8348], ["Si", 0.6211, 0.388, 0.7583], ["Si", 0.6297, 0.9908, 0.8423], ["O", 0.457, 0.7575, 0.7209], ["O", 0.1114, 0.81, 0.6018], ["O", 0.2024, 0.6349, 0.8038], ["Si", 0.5372, 0.8706, 0.4705], ["O", 0.8195, 0.0461, 0.2828], ["O", 0.8176, 0.6616, 0.3107], ["Si", 0.7722, 0.6898, 0.2566], ["O", 0.2547, 0.0949, 0.3328], ["O", 0.6249, 0.8396, 0.6041], ["Si", 0.8491, 0.1308, 0.7069], ["Si", 0.2905, 0.6382, 0.414], ["O", 0.5155, 0.0162, 0.7001], ["O", 0.5115, 0.6447, 0.82], ["Hf", 0.609, 0.2327, 0.4763], ["Si", 0.1136, 0.9651, 0.3549], ["O", 0.9712, 0.4078, 0.8287], ["Si", 0.5053, 0.0639, 0.3116], ["O", 0.1113, 0.9786, 0.4137], ["O", 0.4135, 0.5857, 0.5898], ["O", 0.9337, 0.776, 0.7625], ["O", 0.9275, 0.5744, 0.4886], ["Si", 0.5576, 0.9207, 0.7334], ["O", 0.4659, 0.4898, 0.6715], ["Si", 0.9286, 0.6451, 0.3436], ["Si", 0.5013, 0.516, 0.6132], ["O", 0.2322, 0.6775, 0.2355], ["O", 0.3166, 0.4089, 0.2532], ["O", 0.3502, 0.7938, 0.598], ["O", 0.6991, 0.893, 0.8547], ["O", 0.9709, 0.1126, 0.6809], ["O", 0.7251, 0.9776, 0.7268], ["Si", 0.034, 0.567, 0.8067], ["Si", 0.7425, 0.7915, 0.5919], ["O", 0.1069, 0.9671, 0.6758], ["Si", 0.2972, 0.0441, 0.5177], ["Si", 0.0135, 0.8324, 0.6408], ["O", 0.4694, 0.3715, 0.5875], ["O", 0.2095, 0.3142, 0.3423], ["O", 0.6036, 0.6577, 0.9108], ["O", 0.6479, 0.2695, 0.7343], ["O", 0.0209, 0.9377, 0.841], ["Si", 0.8116, 0.5733, 0.4516], ["O", 0.2486, 0.2381, 0.6847], ["O", 0.7755, 0.7012, 0.8422], ["Hf", 0.2194, 0.7283, 0.3022], ["O", 0.824, 0.7287, 0.4525], ["O", 0.0994, 0.0889, 0.76], ["O", 0.2489, 0.1909, 0.8433], ["Si", 0.6227, 0.1788, 0.6844], ["Si", 0.3641, 0.3789, 0.7121], ["O", 0.8652, 0.8593, 0.2449], ["Si", 0.5078, 0.2466, 0.587], ["O", 0.6074, 0.0105, 0.3324], ["O", 0.9389, 0.6883, 0.6729], ["Si", 0.104, 0.0991, 0.7004], ["O", 0.4195, 0.7908, 0.4276], ["O", 0.6282, 0.2708, 0.548], ["O", 0.1356, 0.2292, 0.4357], ["O", 0.0271, 0.3892, 0.3819], ["O", 0.5145, 0.3588, 0.2165], ["Si", 0.9144, 0.2451, 0.813], ["O", 0.4576, 0.3441, 0.7502], ["O", 0.9227, 0.0101, 0.4659], ["Si", 0.7754, 0.1052, 0.3308], ["Si", 0.0558, 0.5417, 0.4943], ["O", 0.5913, 0.0326, 0.4793], ["O", 0.8081, 0.6062, 0.215], ["O", 0.722, 0.5365, 0.7309], ["Hf", 0.363, 0.6286, 0.7757], ["O", 0.8543, 0.0981, 0.3786], ["O", 0.4766, 0.775, 0.5202], ["O", 0.7556, 0.1498, 0.8338], ["O", 0.0789, 0.3913, 0.2834], ["O", 0.5563, 0.2289, 0.642], ["O", 0.6677, 0.6261, 0.6056], ["O", 0.894, 0.8637, 0.6186], ["O", 0.7735, 0.191, 0.6703], ["O", 0.475, 0.359, 0.31], ["O", 0.8718, 0.5769, 0.3951], ["O", 0.9919, 0.5541, 0.3151], ["O", 0.3829, 0.3024, 0.4], ["Si", 0.9397, 0.0064, 0.2776], ["O", 0.3164, 0.5029, 0.4198], ["Si", 0.8907, 0.6381, 0.7283], ["O", 0.599, 0.6066, 0.2587], ["Si", 0.2117, 0.7747, 0.5676], ["O", 0.6615, 0.4388, 0.4598], ["Si", 0.1718, 0.3132, 0.2843], ["Si", 0.4042, 0.2336, 0.3504], ["O", 0.2684, 0.6445, 0.3545], ["O", 0.5248, 0.9806, 0.8863], ["O", 0.4007, 0.1286, 0.4729], ["O", 0.1324, 0.6157, 0.546], ["Si", 0.6456, 0.7256, 0.8559], ["Si", 0.2624, 0.3472, 0.3998], ["H", 0.5424, 0.2158, 0.2468], ["H", 0.5935, 0.418, 0.1953], ["H", 0.8862, 0.6552, 0.1925], ["H", 0.2109, 0.6013, 0.213], ["H", 0.5113, 0.6324, 0.9227], ["H", 0.5627, 0.9991, 0.9194], ["H", 0.3292, 0.2203, 0.822], ["H", 0.6809, 0.4806, 0.8339]]}, "structure_after_r2scan": {"lattice_angstrom": [[10.97, 0.0, 0.0], [-5.485, 9.5, 0.0], [0.0, 0.0, 27.055]], "sites_fractional": [["W", 0.1294, 0.6917, 0.0588], ["S", 0.7949, 0.3577, 0.0009], ["S", 0.7943, 0.3581, 0.1172], ["W", 0.2944, 0.0242, 0.0587], ["S", 0.962, 0.6915, 0.0008], ["S", 0.9629, 0.6925, 0.1158], ["W", 0.1281, 0.1915, 0.059], ["S", 0.7944, 0.8583, 0.0007], ["S", 0.7948, 0.8578, 0.1169], ["W", 0.2941, 0.5237, 0.0595], ["S", 0.9613, 0.1914, 0.001], ["S", 0.9615, 0.1911, 0.1172], ["W", 0.4609, 0.8586, 0.0595], ["S", 0.1281, 0.5239, 0.0011], ["S", 0.1277, 0.5245, 0.1172], ["W", 0.4611, 0.3574, 0.0589], ["S", 0.1281, 0.0252, 0.0006], ["S", 0.1279, 0.0246, 0.1168], ["W", 0.6283, 0.6917, 0.0587], ["S", 0.2947, 0.3582, 0.001], ["S", 0.2949, 0.3572, 0.1173], ["W", 0.795, 0.0246, 0.0591], ["S", 0.4595, 0.6914, 0.0021], ["S", 0.4616, 0.6914, 0.1173], ["W", 0.6281, 0.1916, 0.059], ["S", 0.2952, 0.8581, 0.0007], ["S", 0.2944, 0.8585, 0.1172], ["W", 0.7948, 0.5242, 0.0587], ["S", 0.4614, 0.1911, 0.0007], ["S", 0.4606, 0.1902, 0.1167], ["W", 0.9613, 0.8589, 0.0586], ["S", 0.6282, 0.5241, 0.001], ["S", 0.6279, 0.5249, 0.1162], ["W", 0.9611, 0.3577, 0.0592], ["S", 0.6281, 0.0248, 0.0014], ["S", 0.6285, 0.0253, 0.1172], ["O", 0.9252, 0.2311, 0.752], ["O", 0.5363, 0.9139, 0.7883], ["Si", 0.7971, 0.8381, 0.4771], ["O", 0.09, 0.147, 0.262], ["O", 0.0037, 0.6626, 0.8394], ["Si", 0.0937, 0.0601, 0.4576], ["O", 0.6668, 0.384, 0.817], ["Si", 0.467, 0.7409, 0.5808], ["O", 0.0128, 0.3701, 0.492], ["O", 0.3651, 0.0986, 0.5724], ["Si", 0.0945, 0.0857, 0.8186], ["O", 0.8262, 0.2639, 0.3176], ["O", 0.2584, 0.8708, 0.5209], ["O", 0.9739, 0.549, 0.7519], ["O", 0.1591, 0.0475, 0.5086], ["O", 0.5584, 0.1313, 0.262], ["O", 0.6663, 0.8385, 0.4524], ["Si", 0.9382, 0.7632, 0.824], ["O", 0.2981, 0.4422, 0.7449], ["O", 0.0901, 0.7944, 0.3426], ["O", 0.7663, 0.2501, 0.4313], ["O", 0.1638, 0.612, 0.4482], ["O", 0.361, 0.9162, 0.3097], ["O", 0.9871, 0.9547, 0.3298], ["O", 0.5121, 0.1618, 0.3588], ["Hf", 0.9281, 0.2353, 0.4346], ["Si", 0.4847, 0.4334, 0.2611], ["O", 0.7845, 0.8186, 0.5355], ["Si", 0.9835, 0.3902, 0.3278], ["O", 0.0117, 0.1692, 0.8342], ["Si", 0.6256, 0.375, 0.7592], ["Si", 0.637, 0.9807, 0.8372], ["O", 0.4669, 0.7465, 0.7158], ["O", 0.1132, 0.8012, 0.6019], ["O", 0.2109, 0.6288, 0.8023], ["Si", 0.5381, 0.86, 0.4727], ["O", 0.8247, 0.0388, 0.2827], ["O", 0.8238, 0.6547, 0.3116], ["Si", 0.7775, 0.6834, 0.2577], ["O", 0.2621, 0.0893, 0.334], ["O", 0.6273, 0.8303, 0.6052], ["Si", 0.8587, 0.128, 0.7048], ["Si", 0.2932, 0.6291, 0.4154], ["O", 0.5232, 0.0056, 0.6957], ["O", 0.5205, 0.6365, 0.817], ["Hf", 0.6102, 0.2217, 0.4761], ["Si", 0.1201, 0.9593, 0.3556], ["O", 0.9792, 0.3998, 0.8284], ["Si", 0.5119, 0.0566, 0.3153], ["O", 0.1162, 0.9699, 0.4146], ["O", 0.4145, 0.576, 0.5929], ["O", 0.9287, 0.7608, 0.7642], ["O", 0.9297, 0.5655, 0.4899], ["Si", 0.5666, 0.9102, 0.7284], ["O", 0.4762, 0.479, 0.6726], ["Si", 0.9351, 0.6393, 0.3444], ["Si", 0.5047, 0.5062, 0.6141], ["O", 0.2384, 0.676, 0.237], ["O", 0.3235, 0.4027, 0.2551], ["O", 0.3526, 0.7852, 0.599], ["O", 0.7119, 0.8874, 0.8481], ["O", 0.9815, 0.1124, 0.6783], ["O", 0.7353, 0.9719, 0.7232], ["Si", 0.0422, 0.5592, 0.8064], ["Si", 0.7454, 0.7832, 0.5927], ["O", 0.1117, 0.9596, 0.6758], ["Si", 0.3004, 0.0348, 0.5184], ["Si", 0.0167, 0.8235, 0.6417], ["O", 0.4705, 0.3626, 0.587], ["O", 0.2137, 0.3063, 0.344], ["O", 0.5976, 0.6653, 0.9103], ["O", 0.646, 0.2525, 0.735], ["O", 0.0211, 0.926, 0.8416], ["Si", 0.8153, 0.5649, 0.4522], ["O", 0.2572, 0.2295, 0.6867], ["O", 0.7782, 0.6863, 0.8463], ["Hf", 0.2252, 0.722, 0.3044], ["O", 0.824, 0.7185, 0.4541], ["O", 0.0927, 0.0743, 0.7591], ["O", 0.2528, 0.1692, 0.8403], ["Si", 0.6284, 0.1713, 0.6833], ["Si", 0.3724, 0.3714, 0.7136], ["O", 0.8728, 0.8524, 0.2457], ["Si", 0.5119, 0.2397, 0.5869], ["O", 0.6166, 0.0056, 0.3351], ["O", 0.9446, 0.6806, 0.6741], ["Si", 0.1088, 0.0921, 0.7], ["O", 0.4229, 0.7809, 0.4291], ["O", 0.6311, 0.2645, 0.5472], ["O", 0.1422, 0.2206, 0.437], ["O", 0.0312, 0.3843, 0.383], ["O", 0.523, 0.3563, 0.2173], ["Si", 0.9212, 0.2373, 0.8116], ["O", 0.4627, 0.3362, 0.7531], ["O", 0.9273, 0.0018, 0.4662], ["Si", 0.7843, 0.1, 0.3309], ["Si", 0.059, 0.5338, 0.495], ["O", 0.5863, 0.0203, 0.4826], ["O", 0.8111, 0.5971, 0.2164], ["O", 0.7252, 0.5209, 0.73], ["Hf", 0.374, 0.6275, 0.7735], ["O", 0.869, 0.0951, 0.3776], ["O", 0.4781, 0.761, 0.5217], ["O", 0.7598, 0.1419, 0.8306], ["O", 0.0859, 0.3854, 0.2846], ["O", 0.5632, 0.2255, 0.6418], ["O", 0.67, 0.6167, 0.6045], ["O", 0.8952, 0.8532, 0.6205], ["O", 0.7818, 0.1894, 0.6693], ["O", 0.4824, 0.3516, 0.311], ["O", 0.8797, 0.5724, 0.3962], ["O", 0.998, 0.5483, 0.3159], ["O", 0.3907, 0.298, 0.4013], ["Si", 0.946, 0.0001, 0.2782], ["O", 0.3191, 0.4943, 0.4217], ["Si", 0.8933, 0.6268, 0.7291], ["O", 0.6047, 0.6016, 0.261], ["Si", 0.2145, 0.7659, 0.5684], ["O", 0.6657, 0.4277, 0.4583], ["Si", 0.1779, 0.3065, 0.2858], ["Si", 0.4116, 0.2279, 0.352], ["O", 0.2718, 0.6347, 0.3558], ["O", 0.5271, 0.9616, 0.8805], ["O", 0.4016, 0.1201, 0.4731], ["O", 0.1355, 0.607, 0.5469], ["Si", 0.651, 0.7195, 0.8545], ["Si", 0.2682, 0.3396, 0.4011], ["H", 0.5478, 0.2085, 0.2501], ["H", 0.6108, 0.4158, 0.2002], ["H", 0.8865, 0.6461, 0.1928], ["H", 0.2243, 0.5961, 0.218], ["H", 0.5108, 0.6603, 0.9199], ["H", 0.5641, 0.0133, 0.9107], ["H", 0.3287, 0.2296, 0.8184], ["H", 0.6883, 0.4686, 0.8349]]}, "definitions": "The barrier for holes is the channel's valence edge less the insulator's, and that for electrons is the insulator's conduction edge less the channel's. By our own rule, the glass's valence edge passes over one filled level for every 20 anions, which in oxides usually puts it 0.2 to 0.7 eV under the highest, and with nitrogen can put it further. Its conduction edge passes over up to as many empty levels that are spread over fewer than ten atoms.", "run_times": ["r²SCAN and HSE06 on the channel in our DFT code, 2 runs (3 to 12 atoms): 22 to 28 s each on 16 vCPUs (AMD EPYC, Intel Xeon).", "melt, quench and vibrations of the glass with PET-MAD, 6 runs (114 atoms): 2,569 to 2,647 s each on 4 vCPUs (AMD EPYC).", "r²SCAN relaxation of the glass in our DFT code, 6 runs (114 atoms): 123 to 323 s each on 16 vCPUs (AMD EPYC, Intel Xeon).", "levels of the glass in our DFT code, once with HSE06 and twice with dielectric-dependent PBE0, 6 runs (114 atoms): 223 to 369 s each on 16 vCPUs (AMD EPYC, Intel Xeon).", "melt and quench of the film with PET-MAD, 16 runs (135 atoms): 1,842 to 2,416 s each on 4 vCPUs (AMD EPYC).", "relaxation of the sheet on the film with PET-MAD and D3, 16 runs (171 atoms): 439 to 982 s each on 4 vCPUs (AMD EPYC).", "r²SCAN+rVV10 relaxation of the stack in our DFT code, 16 runs (171 atoms): 60 to 138 s each on 16 vCPUs (AMD EPYC, Intel Xeon)."]}